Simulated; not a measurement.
{"formula": "C18H14AuCl2PS", "space_group": "P-1", "property": "Mössbauer parameters", "of": {"nucleus": "197Au"}, "method": {"name": "r²SCAN+rVV10", "program": "dft", "known_error": "Those of linear gold(I) were 11 to 38% too small, and those of square-planar gold(III) up to 1.9 mm/s off, most of all where the measured one is near zero."}, "notes": ["Spin–orbit coupling is left out, which can move the gradients at and beside Au. In our tests it moved some heavy elements' by next to nothing, and Bi's in Bi₂Se₃ by over half.", "The line was fitted to shifts from −1.47 to +2.45 mm/s, so one outside that range may be further off.", "The remaining notes are on the crystal's structure and ground state.", "In a crystal of molecules, the gap in r²SCAN+rVV10 was typically 35 to 45% narrower than by G₀W₀ in our tests."], "structure": {"cell": {"a": 7.953, "b": 9.09, "c": 12.416, "alpha": 98.8, "beta": 102.9, "gamma": 89.2}, "sites": [["Au", "2i", 0.1464, 0.1403, 0.1863], ["C", "2i", 0.1125, 0.3384, 0.6122], ["C", "2i", 0.1202, 0.2735, 0.7081], ["C", "2i", 0.119, 0.8087, 0.1605], ["C", "2i", 0.131, 0.6602, 0.1136], ["C", "2i", 0.1684, 0.9264, 0.1118], ["C", "2i", 0.1917, 0.628, 0.0164], ["C", "2i", 0.2115, 0.8639, 0.4072], ["C", "2i", 0.2303, 0.8916, 0.015], ["C", "2i", 0.2352, 0.9879, 0.4907], ["C", "2i", 0.2394, 0.441, 0.6107], ["C", "2i", 0.2407, 0.7432, 0.9675], ["C", "2i", 0.2563, 0.3098, 0.8018], ["C", "2i", 0.3157, 0.7395, 0.4198], ["C", "2i", 0.3599, 0.9863, 0.5886], ["C", "2i", 0.3732, 0.4788, 0.7041], ["C", "2i", 0.3819, 0.4127, 0.7993], ["C", "2i", 0.4392, 0.7389, 0.5182], ["C", "2i", 0.4592, 0.8611, 0.6028], ["P", "2i", 0.0406, 0.858, 0.2846], ["H", "2i", 0.0079, 0.3106, 0.5392], ["H", "2i", 0.0934, 0.5708, 0.1527], ["H", "2i", 0.157, 0.0851, 0.4782], ["H", "2i", 0.2001, 0.513, 0.9794], ["H", "2i", 0.2317, 0.4914, 0.5362], ["H", "2i", 0.263, 0.2585, 0.8761], ["H", "2i", 0.2701, 0.979, 0.9753], ["H", "2i", 0.2874, 0.7188, 0.8911], ["H", "2i", 0.299, 0.6436, 0.3542], ["H", "2i", 0.3796, 0.083, 0.6534], ["H", "2i", 0.4719, 0.56, 0.7042], ["H", "2i", 0.487, 0.4423, 0.8716], ["H", "2i", 0.4461, 0.1414, 0.3199], ["H", "2i", 0.5218, 0.644, 0.5294], ["S", "2i", 0.0603, 0.9363, 0.7278], ["Cl", "2i", 0.1281, 0.3801, 0.2919], ["Cl", "2i", 0.342, 0.2354, 0.0989]], "relaxed_in": "r²SCAN+rVV10", "starting_structure": "a measured one from the Crystallography Open Database"}, "values": {"sites": {"Au": {"isomer_shift_mm_per_s": null, "quadrupole_splitting_mm_per_s": 2.47, "Vzz_1e21_V_per_m2": 22.1, "asymmetry": 0.58, "Vzz_axis": "at 83° to its shortest bond (to C)"}}}, "ground_state": {"method": "r²SCAN+rVV10", "program": "dft", "energy_above_hull_meV_per_atom": 168, "magnetic_order": "none"}, "notes_on_the_results": {"notes": ["The parameters are for atoms at rest. Velocities are for the γ ray of 77.3 keV. The splitting has the sign of eQVzz, for the ground level's tabulated quadrupole moment Q of +547 mb (Stone, IAEA, INDC(NDS)-0833, 2021).", "At Au the isomer shift comes out as +2.53 mm/s.", "By Löwdin's projections in the DFT code, Au's d orbitals hold 9.27 electrons, and dxy + dx²−y² − (dxz + dyz)/2 − dz² is −0.50, with z along the axis of Vzz. These counts move charge from anions to cations, so they compare only between sites with like neighbours, and to about 0.03 electron. A positive imbalance makes Vzz more positive, but uneven p orbitals, which aren't counted, often outweigh it.", "The isomer shift is against a source in Pt, from the density at the nucleus by a straight line that is fitted to the measured shifts of 12 sites. It misses those by nearly a fifth of their range, so the shift isn't given as a value."]}, "run_times": {"this_property": ["r²SCAN+rVV10 single point with electric field gradients (74 atoms, 48 k-points): 5.9 min on 4 vCPUs (Intel Xeon).", "r²SCAN+rVV10 single point (74 atoms, 48 k-points): 82 s on 16 vCPUs (Intel Xeon).", "Together these used 45 vCPU-minutes."]}}